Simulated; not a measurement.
{"formula": "LaPdGa", "space_group": "Pnma", "property": "vacancy", "of": {"defect": "Pd vacancy", "charge": 0}, "method": {"name": "r²SCAN supercell, relaxed in a fixed cell", "program": "our DFT code", "known_error": "In 25 pure metals the vacancy's energy was 0.3 eV from the measured one on average and up to 1.1 eV off; no alloy or metallic compound was checked, and of magnetic compounds only two oxides, whose O vacancies were 0.3 and 0.9 eV too high."}, "notes": ["It is in a supercell of 48 atoms that repeats every 10.6 Å.", "In the compound the chemical potential of Pd is at most its element's, and wherever it is lower, the vacancy costs less by as much."], "caution": "The crystal's structure or ground state is in some doubt; see the notes after the results.", "structure": {"cell": {"a": 7.289, "b": 4.642, "c": 7.707}, "sites": [["La", "4c", 0.0319, 0.25, 0.192], ["Pd", "4c", 0.2903, 0.25, 0.9023], ["Ga", "4c", 0.1638, 0.25, 0.5772]], "relaxed_in": "r²SCAN", "starting_structure": "a calculated one from the Open Quantum Materials Database"}, "values": {"formation_energy_with_its_atom_put_in_its_element_eV": 2.19, "the_same_with_no_atom_moved_eV": 2.31, "element_as": "fcc Pd (space group Fm-3m, ferromagnetic in r²SCAN, unlike the real metal; the moments lower that metal by about 10 meV per Pd atom)", "change_of_net_moment_muB": 0.0}, "ground_state": {"method": "r²SCAN", "program": "our DFT code", "energy_above_hull_meV_per_atom": 0, "magnetic_order": "none"}, "notes_on_the_results": {"notes": ["Relaxing moves the nearest atoms: 4 Ga by 0.09 Å outwards on average; 3 La by 0.12 to 0.24 Å inwards.", "A learned potential (PET-OMat) gave DFT its first guess, and found no other low minimum by pushing the atoms around this vacancy.", "The remaining notes are on the crystal's structure and ground state.", "Only estimates put some other structures of this formula higher, so one may still be lower. They rest partly on a stored DFT result in ABINIT's r²SCAN, shifted by a fit to the scale of our DFT code's r²SCAN, and partly on a structure that a learned potential relaxed, and DFT didn't."]}, "run_times": {"this_property": ["The learned potential PET-OMat, relaxations of a supercell with a vacancy (47 atoms, 1 defect position): 45 s on 16 vCPUs (AMD EPYC).", "Our DFT code, r²SCAN relaxation in a fixed cell, 2 runs (16 k-points, 4 steps): 64 s (48 atoms) and 76 s (47 atoms) on 16 vCPUs (Intel Xeon).", "Our DFT code, r²SCAN single point, 4 runs (47 atoms): from 31 s (16 k-points) to 3.5 min (128 k-points) on 16 vCPUs (Intel Xeon), summing to 8.7 min.", "Our DFT code, r²SCAN single point, 2 runs (12 atoms): 13 s (64 k-points) and 54 s (512 k-points) on 4 vCPUs (Intel Xeon 6975P-C).", "Together these used 3.2 vCPU-hours.", "Its runs, timed or not, include those on the perfect crystal, but not any shared ones behind its element's energy."]}}